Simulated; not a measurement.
{"formula": "SnBr2", "space_group": "Pnma", "property": "lattice thermal conductivity", "of": {"temperature_K": 600}, "method": {"name": "the phonons' Boltzmann equation with three-phonon, four-phonon and isotope scattering, and wave-like tunnelling between branches, on forces from r²SCAN+rVV10", "program": "The DFT code, phono3py 4.13 and FourPhonon 1.3, with our own scripts for the force constants", "known_error": "In our tests near 300 K, some in PBEsol, crystals that were too anharmonic for this method or had imaginary modes came out at 0.3 to 4 times the measured value."}, "notes": ["An element's sites are numbered in the order in which the structure lists them.", "Wavevectors q are in the reciprocal axes of the conventional cell.", "The values leave out spin–orbit coupling.", "The remaining notes are on the crystal's structure and ground state.", "The gap of a halide in r²SCAN+rVV10 is typically 25 to 35% too narrow, by our tests."], "caution": "Some of these results are doubtful; see the notes after them.", "structure": {"cell": {"a": 8.574, "b": 4.181, "c": 10.433}, "sites": [["Sn", "4c", 0.1246, 0.25, 0.1684], ["Br", "4c", 0.0118, 0.25, 0.6799], ["Br", "4c", 0.3334, 0.25, 0.4483]], "relaxed_in": "r²SCAN+rVV10", "starting_structure": "a calculated one from the Materials Project"}, "values": {"conductivity_W_per_m_K": null}, "ground_state": {"method": "r²SCAN+rVV10", "program": "dft", "energy_above_hull_meV_per_atom": 0, "magnetic_order": "none"}, "notes_on_the_results": {"notes": ["The conductivity isn't settled, since in displacements as large as thermal motion's at 600 K the cubic forces are 34.2% of the harmonic ones, and we trust force constants of the lattice at rest only up to 30%. The fitted force constants give no imaginary phonon.", "Its phonons' widths are on average 29.8% of their frequencies, counting none as over 100%, where we trust this perturbation theory only up to 8%. Much of the heat would pass by tunnelling between modes, which this method overestimates in a crystal of weakly bound layers, chains or molecules. The solution itself came to 0.36 W/(m K), as a mean over directions. That and the figures below may be far off, and count as no values. In our tests, crystals that were too anharmonic mostly came out at 0.4 to 0.9 times their measured conductivities, but CuI at 4 times. The force constants were fitted to the forces in 118 randomly displaced supercells, with Born charges found by perturbation theory with r²SCAN.", "By direction, the solution came to 0.24 W/(m K) along a, 0.54 along b and 0.31 along c. The lowest isn't settled, since much of it is tunnelling between modes, which this method overestimates across weakly bound layers or chains. The middle principal value, 0.31, may be too high, since 69% of it is tunnelling between modes, which this method overestimates across weakly bound chains or molecules.", "The heat capacity is 1.32 MJ/(m³ K). In displacements as large as classical thermal motion's, the cubic forces are 34% of the harmonic ones. The strongest bonds set that figure, which says little of a loosely held atom. Over all the modes, most of which carry little heat, the phonons' widths are on average 29.8% of their frequencies. Four-phonon collisions make 27% of the scattering of those that carry the heat.", "Half of the heat is carried by phonons below 21 cm⁻¹, and nine tenths below 68, in a spectrum that reaches 183. Half is carried by free paths of over 3.8 nm, in modes that hold 0.93% of the heat capacity. Half is carried by phonons that are faster than 1.3 km/s, and half by those that live longer than 2.9 ps. These medians follow whichever modes still carry the heat, so more scattering can raise them.", "By frequency, in steps of 20 cm⁻¹ from zero, the shares of the heat are 48, 30, 9, 4, 2 and 1%, with 5% above 120. By branch, counted from the lowest at each wavevector, the first 6 carry 24, 22, 24, 6, 2 and 1%, and the other 30 together 21%.", "These are the 8 modes with the largest shares of the heat on this mesh of 735 wavevectors, each with its number of equivalent wavevectors, its frequency, speed and lifetime, and their joint share: branch 3 at q = (0, 1/15, 0), ×2, 14 cm⁻¹, 2.5 km/s, 12 ps, 3.1%; branch 3 at q = (0, 1/15, 1/7), ×4, 17 cm⁻¹, 2.4 km/s, 6.1 ps, 2.3%; branch 2 at q = (1/7, 1/15, 1/7), ×8, 13 cm⁻¹, 1.4 km/s, 8.3 ps, 2.1%; branch 3 at q = (1/7, 0, 0), ×2, 11 cm⁻¹, 1.9 km/s, 11 ps, 1.9%; branch 3 at q = (1/7, 1/15, 0), ×4, 17 cm⁻¹, 2.3 km/s, 4.8 ps, 1.7%; branch 3 at q = (1/7, 0, 1/7), ×4, 17 cm⁻¹, 2.2 km/s, 5.2 ps, 1.7%; branch 1 at q = (0, 0, 1/7), ×2, 7 cm⁻¹, 1.4 km/s, 27 ps, 1.7%; branch 3 at q = (1/7, 1/15, 1/7), ×8, 21 cm⁻¹, 2.0 km/s, 3.2 ps, 1.7%. The modes nearest Γ also stand for the longer waves that the mesh misses, so their shares, and those of the lowest frequencies, depend on the mesh. The four-phonon rates are sampled at random, so the lifetime and share of a mode that is scattered mostly that way can be far off.", "It would be 16% higher without four-phonon scattering, the same with one isotope of each element, and the same by relaxation times, which treat every collision as resisting the flow. Tunnelling between modes gives 62% of it, or 0.22 W/(m K), which is left out of the shares of the heat above. Our own correction for the longest sound waves, which phono3py's mesh samples poorly, gives 5% of the conductivity. In grains of 100 nm, whose walls scatter every phonon, it is 0.35 W/(m K), or 97% as much. That includes 0.22 W/(m K) of tunnelling, which was calculated again with the walls' scattering added to the modes' widths. Of the heat in those grains, tunnelling aside, half is carried below 22 cm⁻¹ and nine tenths below 71, and the lowest three branches carry 68%. Tunnelling isn't calculated again for the mean values without four-phonon scattering and with one isotope of each element, but is held at 0.22 W/(m K).", "By the fitted force constants, the lowest optical mode at Γ is 25 cm⁻¹, moving the atoms mostly along b, with 73% of its kinetic energy on Sn and 27% on Br (14% on Br2 and 13% on Br1); and the lowest mode of the waves that double the cell, at q = (1/2, 0, 1/2), is 18 cm⁻¹, with 51% of its kinetic energy on Br (27% on Br2 and 23% on Br1) and 49% on Sn. Under 40 cm⁻¹ the fit can be off by tens of cm⁻¹, and can hide a weak instability. A mode can be low because its atoms are heavy, so these shares needn't show which atom is held most loosely.", "At 600 K its phonons are strongly damped. Heat then also shifts their frequencies, which is left out, and can change the value by a third or more.", "A separate calculation of its harmonic spectrum, by frozen waves, found no imaginary mode at its own wavevectors."]}, "run_times": {"this_property": ["Drawing of randomly displaced supercells: 1 s on 4 vCPUs (AMD EPYC).", "r²SCAN+rVV10 single point, 4 runs: from 14 s to 15 s (both of those: 36 atoms, 4 k-points) on 4 vCPUs (AMD EPYC), summing to 57 s.", "r²SCAN+rVV10 single point, 118 runs: from 7 s (48 atoms, 4 k-points) to 27 s (60 atoms, 2×2×2 k-mesh) on 16 vCPUs (AMD EPYC), summing to 26 min.", "r²SCAN DFPT permittivity and Born charges with their ground state (12 atoms, 40 k-points, further k-points of its own for the field's response): 18 s on 16 vCPUs (AMD EPYC).", "phono3py and FourPhonon, phonon Boltzmann transport with three-phonon scattering and randomly sampled four-phonon processes, after a fit of force constants to given forces (12 atoms, 735 three-phonon q-points): 2.5 min on 16 vCPUs (Intel Xeon).", "Together these used 7.7 vCPU-hours."]}}